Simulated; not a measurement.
{"material": "amorphous Si₅₆H₃₄N₁₀ at 2.216 g/cm³", "family": "covalent amorphous films", "design": {"base": "Si", "second": "N", "second_percent": 10, "third": "H", "third_percent": 34, "fourth": null, "fourth_percent": 0, "packing": 99}, "nominal_atomic_percent": {"H": 34.0, "N": 10.0, "Si": 56.0}, "method": "One cell of this glass, which learned potentials quenched from the melt and DFT then relaxed. One cell's values scatter about the glass's. Springs hindered gas molecules from forming while it was hot, and where there is Si they also hinder any O from bonding to C or H. The density is an input. So fast a quench leaves far more dangling bonds than a real film has, and the composition may really crystallise or unmix. VASP then calculated the cells in r²SCAN+rVV10 at one k-point, without spin. A cell counts as relaxed if no force is over 0.15 eV/Å. A learned potential proposes how the ions follow a strain or a field, and directions in which it slides are pinned. That can leave one cell's modulus a fifth too high. The moduli are Voigt's averages, an upper bound. Neighbours are counted within 0.4 Å of the sum of their covalent radii but not across four-membered rings, and their means are over the atoms other than hydrogen. The mean bond length averages each kind of bond's median, and leaves out bonds to hydrogen. The formation energy is from the elements' crystals and molecules, whose runs had their own cutoff and k-meshes, with no correction. The electrons' responses are plain r²SCAN's. The spectrum is of independent electrons on a finer mesh, with the empty bands raised by HSE06's shift. The index is at 633 nm, from ε∞ in a finite field, with that spectrum's dispersion. A defect's absorption can pull a cell's index below √ε∞.", "check_against_measurements": {"summary": "Against measurements on deposited films, at their measured densities, this method's mean error, and its root-mean-square error in a change, were: Young's modulus 15% high and 31% (9 cases, and 4 with no value); index 31% high and 76% (10 cases, and 7 with no value); dielectric constant κ 4% low and 23% (13 cases, and 1 with no value). Over amorphous materials of all sorts, they were 1% high and 2% for 50 bond lengths, and 1% high and 13% for 53 coordination numbers. The index did no better than predicting no change. No formation energy or thermal conductivity was compared.", "properties": {"Young's modulus": {"bar": "missed, with an error in a change of 31%, against a bar of 22% and 143% for predicting no change", "least_change_taken_as_resolved": "37%"}, "dielectric constant κ": {"bar": "missed, with an error in a change of 23%, against a bar of 15% and 40% for predicting no change", "least_change_taken_as_resolved": "27%"}, "mean bond length": {"bar": "missed, with an error in a change of 2.7% among films, against a bar of 2% and 22% for predicting no change", "least_change_taken_as_resolved": "4%"}, "mean coordination number": {"bar": "missed, with an error in a change of 13% (15% among films), against a bar of 10% and 69% for predicting no change", "least_change_taken_as_resolved": "17%"}}, "failed": {"refractive index": "an error in a change of 76%, against a bar of 3.5% and 18% for predicting no change"}}, "atoms_in_the_cell": {"H": 45, "N": 13, "Si": 74}, "density_g_per_cm3": 2.216, "youngs_modulus_gpa": 90.641, "mean_coordination": 3.862, "mean_bond_length_angstrom": 2.174, "formation_energy_ev_per_atom": 0.007, "pressure_gpa": 5.717, "bulk_modulus_gpa": 65.791, "shear_modulus_gpa": 35.675, "hse06_gap_between_levels_at_gamma_ev": 0.791, "failures": ["It gave no response to a field. Its ε∞ was very uneven or far too large, as a level in the gap can make it, and is left out."], "structure_from_the_learned_potential": {"cubic_cell_side_angstrom": 12.0, "positions_angstrom": {"H": [[5.968, 7.732, 6.611], [9.361, 4.268, 11.483], [0.386, 6.969, 5.755], [4.21, 11.757, 7.602], [4.733, 6.053, 7.006], [8.712, 5.22, 3.429], [6.467, 6.434, 0.751], [4.65, 3.982, 8.87], [5.63, 8.117, 2.173], [9.547, 8.891, 6.091], [1.017, 9.629, 3.487], [7.405, 4.567, 8.938], [8.168, 4.938, 1.419], [2.823, 10.567, 2.321], [0.681, 7.244, 3.555], [6.102, 3.253, 9.916], [3.91, 2.036, 8.15], [0.348, 4.919, 4.013], [11.93, 4.712, 7.104], [7.317, 3.422, 11.846], [9.141, 6.609, 7.473], [1.955, 11.749, 10.755], [9.203, 4.411, 8.173], [4.869, 7.365, 4.157], [10.817, 4.64, 5.606], [5.405, 2.866, 11.665], [6.275, 5.878, 3.103], [3.379, 10.103, 11.381], [9.644, 10.962, 5.231], [7.857, 8.73, 7.634], [0.009, 4.867, 1.295], [5.074, 2.158, 6.399], [11.382, 5.618, 10.419], [11.542, 6.692, 7.67], [7.384, 5.559, 6.796], [7.757, 7.689, 2.218], [7.695, 7.789, 4.593], [6.586, 11.197, 9.124], [5.814, 5.357, 10.567], [6.293, 6.593, 8.589], [4.312, 3.593, 3.188], [5.607, 4.999, 5.272], [10.632, 6.256, 4.469], [6.032, 4.172, 1.418], [4.318, 8.291, 0.387]], "N": [[2.042, 4.066, 2.31], [4.182, 0.088, 9.876], [3.056, 2.445, 10.57], [2.608, 5.945, 4.519], [4.094, 5.772, 1.577], [1.175, 4.106, 9.222], [3.789, 4.511, 8.909], [2.436, 4.974, 11.507], [2.711, 8.236, 5.46], [10.275, 8.871, 6.794], [1.684, 0.887, 8.559], [2.12, 6.022, 7.335], [2.898, 8.056, 2.581]], "Si": [[7.098, 8.76, 11.206], [8.01, 8.583, 3.371], [8.425, 6.916, 10.845], [10.324, 3.315, 5.173], [2.261, 9.327, 8.575], [6.878, 10.611, 3.547], [5.629, 8.964, 0.962], [1.777, 0.556, 2.006], [2.159, 6.692, 11.263], [4.023, 2.489, 0.026], [10.722, 1.985, 7.025], [3.747, 10.437, 9.97], [10.297, 7.466, 7.809], [3.216, 1.354, 9.243], [11.978, 7.438, 11.568], [1.319, 4.508, 7.555], [10.054, 3.343, 8.751], [2.085, 3.023, 5.901], [3.147, 4.416, 1.017], [6.417, 8.939, 7.341], [6.496, 2.428, 6.793], [9.396, 0.182, 7.586], [6.924, 0.203, 0.062], [5.801, 5.575, 1.741], [0.899, 11.851, 9.714], [1.835, 6.789, 5.854], [0.102, 9.761, 9.28], [9.122, 5.414, 0.4], [3.571, 1.44, 5.147], [3.694, 5.992, 8.043], [9.141, 0.166, 11.235], [11.399, 0.784, 11.151], [4.022, 0.823, 1.595], [10.341, 8.114, 10.033], [3.522, 7.636, 9.57], [6.256, 10.729, 5.816], [10.829, 10.84, 4.322], [6.621, 2.178, 9.056], [4.122, 11.426, 6.167], [2.637, 4.025, 10.091], [11.744, 2.201, 3.771], [8.788, 1.535, 9.429], [4.794, 2.195, 3.342], [8.182, 0.538, 3.804], [3.404, 7.416, 4.091], [5.897, 0.241, 9.954], [8.329, 4.005, 4.188], [0.939, 1.262, 7.015], [6.903, 5.749, 9.633], [5.605, 11.125, 1.65], [3.311, 7.231, 1.17], [11.683, 4.182, 10.098], [10.92, 10.366, 7.385], [9.772, 1.81, 0.922], [0.648, 11.125, 5.816], [1.873, 9.426, 2.298], [2.507, 9.743, 6.277], [1.785, 4.548, 3.966], [7.522, 2.314, 0.796], [10.335, 0.61, 2.863], [11.25, 6.988, 3.351], [11.969, 11.515, 0.964], [0.968, 2.749, 1.901], [11.146, 6.066, 1.26], [10.569, 9.654, 0.957], [5.478, 8.989, 9.527], [7.692, 0.544, 6.088], [7.084, 2.402, 3.047], [11.642, 2.885, 0.022], [1.51, 0.724, 4.271], [0.882, 9.502, 0.186], [6.878, 4.531, 5.87], [10.233, 8.992, 3.12], [9.165, 9.858, 11.081]]}}, "structure_relaxed_by_dft": {"cubic_cell_side_angstrom": 12.0, "positions_angstrom": {"H": [[5.921, 7.71, 6.657], [9.374, 4.276, 11.448], [0.393, 6.974, 5.7], [4.3, 11.798, 7.588], [4.743, 6.055, 6.988], [8.655, 5.224, 3.451], [6.515, 6.42, 0.797], [4.631, 3.944, 8.811], [5.645, 8.051, 2.186], [9.55, 8.938, 6.085], [1.052, 9.508, 3.621], [7.394, 4.529, 9.011], [8.209, 4.853, 1.456], [2.865, 10.572, 2.57], [0.723, 7.209, 3.48], [6.007, 3.189, 9.942], [4.016, 2.05, 8.121], [0.385, 4.955, 4.064], [11.932, 4.69, 7.028], [7.262, 3.334, 11.881], [9.099, 6.646, 7.373], [2.098, 11.673, 10.684], [9.189, 4.455, 8.167], [4.957, 7.38, 4.206], [10.667, 4.747, 5.68], [5.406, 2.843, 11.691], [6.24, 5.874, 3.144], [3.347, 10.06, 11.368], [9.628, 10.986, 5.25], [7.856, 8.714, 7.648], [0.025, 4.909, 1.247], [5.014, 2.125, 6.413], [11.378, 5.673, 10.39], [11.487, 6.643, 7.58], [7.213, 5.561, 6.805], [7.79, 7.646, 2.269], [7.812, 7.852, 4.649], [6.692, 11.162, 9.142], [5.734, 5.307, 10.599], [6.235, 6.542, 8.612], [4.263, 3.612, 3.195], [5.468, 4.866, 5.262], [10.607, 6.295, 4.389], [6.057, 4.152, 1.468], [4.338, 8.248, 0.323]], "N": [[2.024, 4.094, 2.286], [4.255, 0.072, 9.83], [3.074, 2.422, 10.533], [2.652, 5.962, 4.514], [4.116, 5.756, 1.512], [1.164, 4.13, 9.207], [3.779, 4.49, 8.868], [2.451, 4.954, 11.476], [2.753, 8.248, 5.469], [10.254, 8.91, 6.817], [1.805, 0.83, 8.471], [2.117, 6.028, 7.317], [2.979, 8.045, 2.599]], "Si": [[7.141, 8.81, 11.281], [8.061, 8.602, 3.376], [8.348, 6.89, 10.885], [10.273, 3.386, 5.223], [2.254, 9.31, 8.586], [6.872, 10.623, 3.522], [5.605, 8.937, 1.003], [1.686, 0.582, 1.981], [2.158, 6.673, 11.248], [4.019, 2.455, 0.005], [10.704, 2.0, 7.058], [3.736, 10.444, 9.969], [10.272, 7.462, 7.777], [3.307, 1.349, 9.189], [11.994, 7.472, 11.523], [1.31, 4.511, 7.528], [10.037, 3.392, 8.77], [2.091, 3.012, 5.885], [3.143, 4.396, 0.992], [6.411, 8.921, 7.366], [6.438, 2.395, 6.831], [9.365, 0.201, 7.625], [6.945, 0.071, 0.099], [5.814, 5.562, 1.763], [1.016, 11.841, 9.674], [1.843, 6.807, 5.837], [0.1, 9.786, 9.294], [9.1, 5.385, 0.405], [3.563, 1.425, 5.112], [3.701, 5.985, 8.026], [9.244, 0.199, 11.253], [11.455, 0.898, 10.839], [3.938, 0.815, 1.598], [10.271, 8.031, 10.032], [3.549, 7.631, 9.567], [6.233, 10.691, 5.803], [10.814, 10.919, 4.322], [6.637, 2.166, 9.091], [4.114, 11.432, 6.168], [2.637, 4.001, 10.057], [11.718, 2.304, 3.831], [8.821, 1.574, 9.48], [4.755, 2.213, 3.323], [8.142, 0.574, 3.858], [3.486, 7.417, 4.123], [5.972, 0.191, 9.97], [8.265, 4.008, 4.211], [0.95, 1.266, 7.013], [6.836, 5.711, 9.679], [5.512, 11.118, 1.66], [3.324, 7.225, 1.17], [11.676, 4.231, 10.105], [10.891, 10.397, 7.43], [9.749, 1.767, 0.887], [0.641, 11.14, 5.82], [1.93, 9.428, 2.434], [2.51, 9.752, 6.294], [1.814, 4.567, 3.961], [7.5, 2.214, 0.825], [10.273, 0.732, 2.936], [11.275, 7.027, 3.29], [0.119, 11.572, 0.606], [0.909, 2.786, 1.903], [11.136, 6.091, 1.206], [10.602, 9.875, 0.982], [5.501, 9.005, 9.579], [7.65, 0.522, 6.131], [7.029, 2.403, 3.048], [11.618, 2.88, 11.987], [1.443, 0.752, 4.254], [0.942, 9.451, 0.31], [6.774, 4.499, 5.875], [10.287, 9.063, 3.097], [9.238, 9.882, 11.036]]}}, "run_times": ["melt and quenches on learned NEPs in LAMMPS, and an anneal on PET-MAD-S 1.6, 6 runs (131 to 132 atoms): 3,626 to 6,502 s each on 4 vCPUs (AMD EPYC, Intel Xeon).", "r²SCAN+rVV10 relaxation in VASP, 6 runs (131 to 132 atoms): 619 to 3,631 s each on 16 vCPUs (AMD EPYC).", "r²SCAN response to a field in VASP, 4 runs (131 to 132 atoms): 948 to 3,359 s each on 16 vCPUs (AMD EPYC, Intel Xeon).", "r²SCAN+rVV10 force constants in VASP, 3 runs (131 to 132 atoms): 494 to 1,090 s each on 16 vCPUs (AMD EPYC, Intel Xeon).", "r²SCAN+rVV10 elastic constants in VASP, 6 runs (131 to 132 atoms): 899 to 2,842 s each on 16 vCPUs (AMD EPYC, Intel Xeon).", "HSE06 levels in VASP, 4 runs (131 to 132 atoms): 99 to 187 s each on 16 vCPUs (AMD EPYC, Intel Xeon).", "r²SCAN optical spectrum in VASP, 4 runs (131 to 132 atoms): 578 to 824 s each on 16 vCPUs (AMD EPYC, Intel Xeon).", "r²SCAN+rVV10 force constants in VASP, with no result: 529 s on 16 vCPUs (AMD EPYC)."]}